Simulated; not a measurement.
{"material": "TiAl(101) on Pt₂Si(101) (ThH₂ structure)", "family": "metal films on ceramics with which they would react", "design": {"metal": "TiAl(101)", "substrate": "Pt2Si(101)"}, "interface": "TiAl(101) on Pt₂Si(101) (ThH₂ structure)", "metal_structure": "L1₀", "model": "A clean film on a clean face, at 0 K. It is strained to a common cell with at least six of its atoms to a layer, and never to a smaller one or a multiple of that, even where the two lattices match, so it usually meets the face at many different sites. The work of adhesion is the work to part them, or twice the metal's surface energy if that is less. The contact angle follows from it by the Young–Dupré equation.", "method": "r²SCAN+rVV10 with PAW at 450 eV, in the DFT code. The learned potential PET-MAD searched for the face's reconstruction and the film's placing, and DFT relaxed the lowest that it found, with the ceramic's lower half held and the film's outer layers rigid. There is no dipole correction. Each material's crystal and surface energy, and an insulator's band edges, were calculated once beforehand, and aren't among this design's timed runs.", "check_against_measurements": {"summary": "This method failed its check. On 45 pairs that would react, changes in the work of adhesion were 1.3 J/m² from those of liquid drops, mostly read at second hand, where 0.45 was allowed and predicting none gives 0.94. Under half of the large changes had the right sign. The drops' works were divided by 0.78, for temperature. A real drop lies on the products of its reaction, while this film lies on the unreacted crystal. The angle was not scored, and the height and any barrier are unchecked.", "properties": {}}, "warnings": ["The film is perfectly ordered, and none of its elements is let gather at a face. Its contact angle is only formal."], "work_of_adhesion_J_per_m2": 3.53, "work_to_part_J_per_m2": 3.53, "work_to_part_before_sides_relax_J_per_m2": 3.81, "work_to_part_by_PET_MAD_J_per_m2": 2.96, "given_back_as_sides_relax_J_per_m2": {"film": 0.15, "ceramic": 0.13}, "contact_angle_degrees": 44, "metal_surface_energy_J_per_m2": 2.05, "ceramic_surface_energy_mean_of_both_faces_J_per_m2": 1.71, "first_layer_above_highest_ceramic_atom_angstrom": 2.01, "first_layer_to_nearest_ceramic_atom": {"Al–Pt": {"least_angstrom": 2.38, "mean_angstrom": 2.56, "film_atoms": 6, "film_atoms_near_the_least": 6, "near_means_within_angstrom": 0.35}, "Al–Si": {"least_angstrom": 2.86, "mean_angstrom": 3.14, "film_atoms": 6, "film_atoms_near_the_least": 4, "near_means_within_angstrom": 0.35}, "Ti–Pt": {"least_angstrom": 2.42, "mean_angstrom": 2.63, "film_atoms": 6, "film_atoms_near_the_least": 5, "near_means_within_angstrom": 0.35}, "Ti–Si": {"least_angstrom": 2.74, "mean_angstrom": 3.12, "film_atoms": 6, "film_atoms_near_the_least": 2, "near_means_within_angstrom": 0.35}}, "in_the_top_angstrom_of_a_cell_of_the_bare_face": "1 Pt and 1 Si", "area_angstrom2": 84.0, "film_principal_strains": [0.0498, -0.0362], "angle_as_laid_between_film_shortest_in_plane_bond_and_face_shortest_repeat_degrees": 61.1, "k_mesh": [3, 3, 1], "crystals": ["Pt₂Si is indexed in I4/mmm, with a = 3.935 Å, c = 5.933 Å, as DFT relaxed it. It started from the Crystallography Open Database's entry 1539010, which PET-MAD relaxed first.", "TiAl is indexed in P4/mmm, with a = 2.806 Å, c = 4.057 Å, as DFT relaxed it. It started from the Materials Project's entry mp-1953, which PET-MAD relaxed first."], "structure_relaxed_by_PET_MAD": {"cell_angstrom": [[4.327, -6.887, 0.0], [10.037, 3.444, 0.0], [0.0, 0.0, 27.951]], "elements": ["Pt", "Pt", "Pt", "Pt", "Pt", "Pt", "Si", "Si", "Si", "Si", "Si", "Si", "Pt", "Pt", "Pt", "Pt", "Pt", "Pt", "Pt", "Pt", "Pt", "Pt", "Pt", "Pt", "Si", "Si", "Si", "Si", "Si", "Si", "Pt", "Pt", "Pt", "Pt", "Pt", "Pt", "Pt", "Pt", "Pt", "Pt", "Pt", "Pt", "Si", "Si", "Si", "Si", "Si", "Si", "Pt", "Pt", "Pt", "Pt", "Pt", "Pt", "Ti", "Ti", "Ti", "Ti", "Ti", "Ti", "Al", "Al", "Al", "Al", "Al", "Al", "Ti", "Ti", "Ti", "Ti", "Ti", "Ti", "Al", "Al", "Al", "Al", "Al", "Al", "Ti", "Ti", "Ti", "Ti", "Ti", "Ti", "Al", "Al", "Al", "Al", "Al", "Al", "Ti", "Ti", "Ti", "Ti", "Ti", "Ti", "Al", "Al", "Al", "Al", "Al", "Al"], "positions_angstrom": [[9.632, -0.83, 5.5], [5.565, -0.83, 5.5], [1.498, -0.83, 5.5], [11.796, -4.274, 5.5], [7.729, -4.274, 5.5], [3.662, -4.274, 5.5], [7.629, -1.97, 6.004], [3.562, -1.97, 6.004], [9.533, 1.473, 6.004], [5.466, 1.473, 6.004], [5.726, -5.414, 6.004], [11.696, -1.97, 6.004], [9.73, -3.131, 6.941], [5.663, -3.131, 6.941], [11.634, 0.312, 6.941], [7.567, 0.312, 6.941], [3.5, 0.312, 6.941], [13.797, -3.131, 6.941], [7.697, -2.007, 8.523], [3.63, -2.007, 8.523], [9.6, 1.436, 8.523], [5.533, 1.436, 8.523], [5.794, -5.451, 8.523], [11.764, -2.007, 8.523], [9.777, -3.156, 9.353], [5.71, -3.156, 9.353], [11.68, 0.288, 9.353], [7.613, 0.288, 9.353], [3.546, 0.288, 9.353], [13.844, -3.156, 9.353], [9.657, -0.87, 10.199], [5.608, -0.85, 10.196], [1.558, -0.858, 10.173], [7.493, 2.59, 10.179], [7.78, -4.284, 10.203], [3.714, -4.281, 10.174], [9.771, -3.146, 11.853], [5.75, -3.152, 11.819], [11.638, 0.242, 11.772], [7.626, 0.289, 11.791], [3.558, 0.331, 11.81], [13.857, -3.161, 11.722], [9.705, -0.872, 12.756], [5.603, -0.843, 12.708], [1.549, -0.86, 12.64], [7.542, 2.582, 12.64], [7.789, -4.278, 12.741], [3.762, -4.328, 12.643], [7.657, -1.922, 13.502], [3.576, -2.03, 13.269], [9.598, 1.474, 13.409], [5.556, 1.439, 13.49], [5.764, -5.478, 13.416], [11.842, -2.034, 13.432], [6.362, -5.004, 15.731], [7.824, -7.245, 15.374], [11.984, -4.488, 15.431], [9.268, -9.619, 15.431], [13.404, -6.826, 15.522], [14.769, -9.125, 15.537], [12.018, -9.416, 15.813], [9.149, -4.777, 15.72], [13.49, -1.899, 15.451], [10.645, -7.074, 15.443], [14.94, -4.141, 15.428], [16.402, -6.465, 15.292], [9.274, -3.118, 17.894], [10.772, -5.393, 17.867], [14.977, -2.56, 17.826], [12.191, -7.664, 17.886], [16.472, -4.825, 17.722], [17.902, -7.118, 17.755], [10.687, -10.273, 17.906], [7.856, -5.727, 17.876], [12.133, -2.812, 17.784], [9.305, -7.972, 17.755], [13.595, -5.106, 17.777], [15.045, -7.401, 17.778], [7.95, -4.028, 20.143], [9.393, -6.324, 20.143], [13.69, -3.454, 20.143], [10.835, -8.619, 20.143], [15.132, -5.75, 20.143], [16.575, -8.045, 20.143], [9.408, -11.202, 20.143], [6.523, -6.61, 20.143], [10.82, -3.741, 20.143], [7.965, -8.906, 20.143], [12.263, -6.036, 20.143], [13.705, -8.332, 20.143], [6.56, -4.956, 22.45], [8.002, -7.252, 22.45], [12.299, -4.382, 22.45], [9.444, -9.548, 22.45], [13.742, -6.678, 22.45], [15.184, -8.974, 22.45], [12.314, -9.261, 22.45], [9.429, -4.669, 22.45], [13.727, -1.8, 22.45], [10.872, -6.965, 22.45], [15.169, -4.096, 22.45], [16.612, -6.391, 22.45]]}, "structure_relaxed_by_DFT": {"cell_angstrom": [[4.327, -6.887, 0.0], [10.037, 3.444, 0.0], [0.0, 0.0, 27.951]], "elements": ["Pt", "Pt", "Pt", "Pt", "Pt", "Pt", "Si", "Si", "Si", "Si", "Si", "Si", "Pt", "Pt", "Pt", "Pt", "Pt", "Pt", "Pt", "Pt", "Pt", "Pt", "Pt", "Pt", "Si", "Si", "Si", "Si", "Si", "Si", "Pt", "Pt", "Pt", "Pt", "Pt", "Pt", "Pt", "Pt", "Pt", "Pt", "Pt", "Pt", "Si", "Si", "Si", "Si", "Si", "Si", "Pt", "Pt", "Pt", "Pt", "Pt", "Pt", "Ti", "Ti", "Ti", "Ti", "Ti", "Ti", "Al", "Al", "Al", "Al", "Al", "Al", "Ti", "Ti", "Ti", "Ti", "Ti", "Ti", "Al", "Al", "Al", "Al", "Al", "Al", "Ti", "Ti", "Ti", "Ti", "Ti", "Ti", "Al", "Al", "Al", "Al", "Al", "Al", "Ti", "Ti", "Ti", "Ti", "Ti", "Ti", "Al", "Al", "Al", "Al", "Al", "Al"], "positions_angstrom": [[9.632, -0.83, 5.5], [5.565, -0.83, 5.5], [1.498, -0.83, 5.5], [11.796, -4.274, 5.5], [7.729, -4.274, 5.5], [3.662, -4.274, 5.5], [7.629, -1.97, 6.004], [3.562, -1.97, 6.004], [9.533, 1.473, 6.004], [5.466, 1.473, 6.004], [5.726, -5.414, 6.004], [11.696, -1.97, 6.004], [9.73, -3.131, 6.941], [5.663, -3.131, 6.941], [11.634, 0.312, 6.941], [7.567, 0.312, 6.941], [3.5, 0.312, 6.941], [13.797, -3.131, 6.941], [7.697, -2.007, 8.523], [3.63, -2.007, 8.523], [9.6, 1.436, 8.523], [5.533, 1.436, 8.523], [5.794, -5.451, 8.523], [11.764, -2.007, 8.523], [9.777, -3.156, 9.353], [5.71, -3.156, 9.353], [11.68, 0.288, 9.353], [7.613, 0.288, 9.353], [3.546, 0.288, 9.353], [13.844, -3.156, 9.353], [9.664, -0.878, 10.177], [5.616, -0.857, 10.197], [1.568, -0.863, 10.171], [7.503, 2.583, 10.16], [7.796, -4.293, 10.186], [3.719, -4.287, 10.171], [9.792, -3.165, 11.821], [5.771, -3.174, 11.78], [11.653, 0.229, 11.738], [7.632, 0.273, 11.773], [3.582, 0.316, 11.783], [13.877, -3.175, 11.719], [9.735, -0.899, 12.756], [5.609, -0.881, 12.737], [1.588, -0.882, 12.648], [7.572, 2.571, 12.628], [7.824, -4.304, 12.771], [3.794, -4.34, 12.654], [7.69, -1.957, 13.43], [3.59, -2.058, 13.234], [9.63, 1.444, 13.358], [5.601, 1.421, 13.453], [5.814, -5.49, 13.351], [11.869, -2.041, 13.396], [6.329, -5.013, 15.666], [7.817, -7.242, 15.309], [11.996, -4.466, 15.364], [9.258, -9.614, 15.372], [13.417, -6.823, 15.442], [14.791, -9.123, 15.474], [12.015, -9.405, 15.745], [9.144, -4.765, 15.656], [13.483, -1.904, 15.418], [10.643, -7.067, 15.423], [14.934, -4.162, 15.386], [16.416, -6.458, 15.255], [9.28, -3.106, 17.828], [10.777, -5.382, 17.8], [14.975, -2.567, 17.771], [12.205, -7.659, 17.82], [16.498, -4.813, 17.657], [17.923, -7.111, 17.693], [10.695, -10.27, 17.836], [7.867, -5.725, 17.802], [12.134, -2.813, 17.72], [9.325, -7.959, 17.689], [13.606, -5.113, 17.705], [15.06, -7.39, 17.695], [7.953, -4.037, 20.066], [9.395, -6.333, 20.066], [13.692, -3.463, 20.066], [10.838, -8.629, 20.066], [15.135, -5.759, 20.066], [16.577, -8.055, 20.066], [9.41, -11.212, 20.066], [6.525, -6.62, 20.066], [10.823, -3.75, 20.066], [7.968, -8.916, 20.066], [12.265, -6.046, 20.066], [13.708, -8.342, 20.066], [6.562, -4.966, 22.374], [8.004, -7.262, 22.374], [12.302, -4.392, 22.374], [9.447, -9.558, 22.374], [13.744, -6.688, 22.374], [15.187, -8.984, 22.374], [12.317, -9.27, 22.374], [9.432, -4.679, 22.374], [13.729, -1.809, 22.374], [10.874, -6.975, 22.374], [15.172, -4.105, 22.374], [16.614, -6.401, 22.374]]}, "notes_on_the_results": {"warnings": ["The ceramic's top, from which the height is taken, is at its highest Pt, and 0.25 Å above the bare face's. Of the atoms in its outer 1 Å, 5 of 6 Pt have risen by 0.15 to 0.25 Å. The rest have kept their heights within 0.1 Å.", "The ceramic itself would cleave for less than the work of adhesion, at 3.42 J/m².", "By PET-MAD's energies of known phases, these two would react, by 0.43 eV an atom. This is their contact before any new phase has grown."]}, "run_times": ["search of a film's placings with PET-MAD (102 atoms): 52 s on 16 vCPUs (AMD EPYC).", "r²SCAN+rVV10 relaxation of a slab, 5 runs (48 to 102 atoms): 32 to 385 s each on 16 vCPUs (Intel Xeon)."]}